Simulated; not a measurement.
{"formula": "KEuVSe4", "space_group": "P2_1/m", "property": "relaxed structure and formation energy", "method": {"name": "r²SCAN+rVV10", "program": "dft"}, "notes": ["A learned potential took the relaxation's first steps, and DFT finished it. No distortion of lower symmetry was looked for, except any that an order of spins or orbitals brings, so the crystal may be unstable against one.", "The hull is built from a list of measured and predicted phases of these elements, in the same method. Most of those were relaxed by a learned potential and then loosely by DFT, which in a few left the potential's cell as it was.", "In our tests the cohesive energies of 22 transition metals missed by 0.4 eV per atom on average, and a compound carries its elements' errors in proportion.", "A label such as Se1 counts that element's sites, in the structure's order.", "Our list of phases has no other structure of this formula, so none was compared.", "r²SCAN can make the volume of a compound of divalent Eu 5% too small.", "r²SCAN+rVV10 can choose the wrong magnetic order, or give one to a crystal that really has none."], "caution": "Some of these results are doubtful; see the notes after them.", "structure": {"cell": {"a": 6.796, "b": 6.831, "c": 8.933, "beta": 108.05}, "sites": [["K", "2e", 0.2249, 0.25, 0.4306], ["Eu", "2e", 0.2701, 0.25, 0.9528], ["V", "2e", 0.7072, 0.25, 0.8105], ["Se", "2e", 0.8951, 0.25, 0.0698], ["Se", "2e", 0.9098, 0.25, 0.6504], ["Se", "4f", 0.4848, 0.5092, 0.7608]], "relaxed_in": "r²SCAN+rVV10", "before_relaxation": {"source": "a calculated one from the Open Quantum Materials Database", "space_group": "P2_1/m", "cell": {"a": 6.875, "b": 6.919, "c": 9.19, "beta": 107.4}, "sites": [["K", "2e", 0.2328, 0.25, 0.4323], ["Eu", "2e", 0.2716, 0.25, 0.9553], ["V", "2e", 0.7072, 0.25, 0.8136], ["Se", "2e", 0.888, 0.25, 0.0645], ["Se", "2e", 0.9126, 0.25, 0.6598], ["Se", "4f", 0.4884, 0.5083, 0.7659]]}}, "values": {"formation_energy_eV_per_atom": -1.417, "energy_above_hull_meV_per_atom": 6, "cohesive_energy_eV_per_atom": 4.14, "band_gap_eV": 0.09, "gap_is_direct": true, "least_direct_gap_eV": 0.09, "density_g_per_cm3": 4.7, "volume_Å3_per_atom": 28.17, "magnetic_order": "ferromagnetic", "kind_of_order_is_decided_in_this_method": false, "net_moment_μB_per_formula_unit": 7.0, "dimensions_of_bonding": 3, "is_polar": false, "nearest_neighbours_Å": {"V–Se": 2.27, "Eu–Se": 3.03, "K–Se": 3.31}, "neighbours": {"K": "8 Se at 3.31 to 3.55 Å", "Eu": "8 Se (6 at 3.03 to 3.12 and 2 at 3.58 Å) and 2 V at 3.57 and 3.64 Å [1 more Se at 4.05 Å]", "V": "4 Se (2 at 2.27 and 2 at 2.28 Å) and 2 Eu at 3.57 and 3.64 Å [VSe₄ tetrahedron, angles 102 to 113°]", "Se1": "1 V at 2.27 Å, 3 Eu (1 at 3.04 and 2 at 3.58 Å) and 1 K at 3.31 Å", "Se2": "1 V at 2.27 Å, 1 Eu at 3.03 Å and 3 K (1 at 3.32 and 2 at 3.55 Å)", "Se3": "1 V at 2.28 Å, 2 Eu at 3.06 and 3.12 Å and 2 K at 3.41 and 3.42 Å"}, "shortest_distances_of_other_pairs_Å": {"K–V": 3.92}, "lowest_mixture_of_other_formulas": [{"formula": "K3VSe4", "space_group": "Pnma", "share_of_atoms": 0.327, "formation_energy_eV_per_atom": -1.254, "structure_is_from": "Alexandria"}, {"formula": "V5Se8", "space_group": "C2/m", "share_of_atoms": 0.265, "formation_energy_eV_per_atom": -0.987, "structure_is_from": "the Materials Project"}, {"formula": "EuSe2", "space_group": "P2_1", "share_of_atoms": 0.245, "formation_energy_eV_per_atom": -1.651, "structure_is_by_analogy": true}, {"formula": "KEu3Se4", "space_group": "P6_3/mmc", "share_of_atoms": 0.163, "formation_energy_eV_per_atom": -2.129, "structure_is_by_analogy": true}], "energy_above_that_mixture_meV_per_atom": 6}, "notes_on_the_results": {"notes": ["Through its 8 Se, Eu shares edges with 4 Eu and 4 V, and corners with 2 Eu. Through its 4 Se, V shares edges with 4 Eu. That count leaves out K.", "The formation energy is relative to bcc K, distorted bcc Eu (antiferromagnetic in r²SCAN+rVV10), bcc V and trigonal Se.", "The relaxed crystal is itself among the listed phases, one from OQMD.", "The magnetic order is undecided, since the lowest states are too close to rank with confidence.", "The band gap is direct, at Γ. Both edges of the gap belong to the majority spin. r²SCAN puts europium's filled 4f states too high, so the real gap may be much wider than r²SCAN's."], "on_the_method": {"known_error": "On compounds with a large volume per atom in our tests, it missed measured formation enthalpies by 0.06 eV per atom and volumes by 1.7% on average. Its competing phases and elements may have used any of our builds. Put on one zero, their energies agreed within 0.13 meV per atom in nine of ten, but about one magnetic run in fifty ended in another state."}}, "run_times": {"relaxation_and_ground_state": ["The learned potential PET-OMat, first guess at the structure, which DFT may not use (14 atoms): 7 s on 4 vCPUs (Intel Xeon).", "r²SCAN+rVV10 single point (14 atoms, 24 k-points, spin-polarised): 49 s on 4 vCPUs (Intel Xeon).", "r²SCAN+rVV10 single point, 16 runs (spin-polarised): from 17 s (14 atoms, 96 k-points, light settings) to 1.9 min (28 atoms, 120 k-points) on 16 vCPUs (Intel Xeon), summing to 12 min.", "r²SCAN+rVV10 relaxation (14 atoms, 96 k-points, spin-polarised, 6 steps): 57 s on 16 vCPUs (Intel Xeon).", "r²SCAN+rVV10 single point with band energies, 2 runs (14 atoms, 240 k-points, spin-polarised): 50 s (bands at 5 k-points) and 75 s (bands at 183 k-points) on 16 vCPUs.", "Together these used 3.9 vCPU-hours."]}}